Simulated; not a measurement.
{"formula": "Zr3Co2RhGa3", "space_group": "P-62m", "property": "magnetic moments under pressure", "method": {"name": "r²SCAN, from cells of slightly less and more volume with the shape and atoms relaxed, at 0 K", "program": "dft", "known_error": "In our tests of r²SCAN on three strongly magnetic metals, the net moment's fall with pressure was within 12% of the measured one in two of them, but three times too small in YFe₂, and in 29 crystals whose d ln m/d ln V was 1 or more, another meta-GGA found no magnetic order in half, and typically differed by a factor of two in the rest."}, "notes": ["The remaining notes are on the crystal's structure and ground state.", "r²SCAN puts the magnetic metals Cr, Fe and Co too low in energy beside many of their compounds, so one that has been made can seem unstable, most of all where that element is among its competing phases.", "r²SCAN can give a metal moments that are too large, or that the real one lacks, and can choose the wrong order."], "values": {"log_moment_slope_with_log_volume": 2.95, "hydrostatic_bulk_modulus_GPa": 147}, "structure": {"cell": {"a": 7.053, "c": 3.344}, "sites": [["Zr", "3f", 0.4022, 0, 0], ["Co", "2d", "1/3", "2/3", 0.5], ["Rh", "1a", 0, 0, 0], ["Ga", "3g", 0.7256, 0, 0.5]], "relaxed_in": "r²SCAN", "starting_structure": "a calculated one from the Open Quantum Materials Database"}, "ground_state": {"method": "r²SCAN", "program": "dft", "energy_above_hull_meV_per_atom": 7, "magnetic_order": "antiferromagnetic"}, "notes_on_the_results": {"notes": ["With 2% less and more volume (steps of 0.02 in ln V), and the shape and atoms relaxed, in the same magnetic order, the pressure changes by +3.07 and −2.82 GPa, which is a bulk modulus of 147 GPa. Each 1% of volume changes a by 0.25% and c by 0.50%.", "The integral of the spin density's size, which is 0.31 μB per atom, changes by −5.90% when squeezed and by +5.92% when stretched, so d ln m/d ln V is 2.95."]}, "run_times": {"this_property": ["r²SCAN relaxation in a fixed cell, 7 runs (9 atoms, 735 k-points, spin-polarised): from 20 s (2 steps) to 42 s (4 steps) on 16 vCPUs (AMD EPYC), summing to 3.2 min."]}}